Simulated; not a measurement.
{"formula": "K3DySi2O7", "space_group": "P6_3/mcm", "property": "lattice thermal conductivity", "of": {"temperature_K": 600}, "method": {"name": "the phonons' Boltzmann equation with three-phonon, four-phonon and isotope scattering, and wave-like tunnelling between branches, on forces from r²SCAN", "program": "Our DFT code, phono3py 4.13 and FourPhonon 1.3, with our own scripts for the force constants", "known_error": "In our tests near 300 K, some in PBEsol, crystals that were too anharmonic for this method or had imaginary modes came out at 0.3 to 4 times the measured value."}, "notes": ["An element's sites are numbered in the order in which the structure lists them.", "Wavevectors q are in the reciprocal axes of the conventional cell.", "Our tests of these vibrations against measurement had no crystal with a partly filled 4f shell in the core.", "The remaining notes are on the crystal's structure and ground state.", "Dy is calculated as trivalent, with its 4f electrons held in the core, so their moment and levels are left out. Its PAW file is pslibrary's, regenerated with an added f projector that was set by agreement with VASP.", "The gap in r²SCAN is usually too narrow, but the 4f levels that are left out, above all Pr's and Tb's, can really lie inside a wide gap, and make the real one narrower still."], "caution": "Some of these results are doubtful; see the notes after them.", "structure": {"cell": {"a": 9.857, "c": 14.352}, "sites": [["K", "2b", 0, 0, 0], ["K", "4c", "1/3", "2/3", 0.25], ["K", "12k", 0.3319, 0, 0.0904], ["Dy", "2a", 0, 0, 0.25], ["Dy", "4d", "1/3", "2/3", 0], ["Si", "12k", 0.3416, 0, 0.6429], ["O", "6g", 0.5923, 0, 0.25], ["O", "12k", 0.1773, 0, 0.6476], ["O", "24l", 0.1554, 0.4773, 0.5918]], "relaxed_in": "r²SCAN", "starting_structure": "a measured one from the Crystallography Open Database"}, "values": {"conductivity_W_per_m_K": null}, "ground_state": {"method": "r²SCAN", "program": "our DFT code", "energy_above_hull_meV_per_atom": 0, "magnetic_order_without_4f_moments": "none"}, "notes_on_the_results": {"notes": ["The conductivity isn't settled, since the calculation gives its phonons a mean width of 10.7% of their frequencies, which is too wide for the method, whose limit is 8%. That width may be the method's error, since the crystal has stiff bonds, with phonons up to 1060 cm⁻¹, and where such bonds swing, as in a molecular ion, this method can overstate four-phonon scattering. Without four-phonon scattering, whose calculated rates are unsure once they are so high, the mean width would be 5.2%. The fitted force constants give no imaginary phonon.", "The solution itself came to 0.92 W/(m K), as a mean over directions. That and the figures below may be far off, and count as no values. In our tests, crystals that were too anharmonic mostly came out at 0.4 to 0.9 times their measured conductivities, but CuI at 4 times. The force constants were fitted to the forces in 20 randomly displaced supercells, with Born charges found by perturbation theory in our DFT code with r²SCAN.", "By direction, the solution came to 0.88 W/(m K) in the plane of a and b, and 1.00 along c.", "The heat capacity is 2.42 MJ/(m³ K). In displacements as large as classical thermal motion's, the cubic forces are 21% of the harmonic ones. The strongest bonds set that figure, which says little of a loosely held atom. Over all the modes, most of which carry little heat, the phonons' widths are on average 10.7% of their frequencies, and would be 5.2% without four-phonon scattering. Four-phonon collisions make 31% of the scattering of those that carry the heat.", "Half of the heat is carried by phonons below 50 cm⁻¹, and nine tenths below 447, in a spectrum that reaches 1060 and whose widest gap runs from 690 to 868. Half is carried by free paths of over 4.2 nm, in modes that hold 0.34% of the heat capacity. Half is carried by phonons that are faster than 3.1 km/s, and half by those that live longer than 0.98 ps. These medians follow whichever modes still carry the heat, so more scattering can raise them.", "By frequency, in steps of 100 cm⁻¹ from zero, the shares of the heat are 69, 11, 6, 4, 5 and 4%, with 2% above 600. By branch, counted from the lowest at each wavevector, the first 6 carry 25, 27, 5, 1, 3 and 1%, and the other 228 together 39%.", "These are the 8 modes with the largest shares of the heat on this mesh of 75 wavevectors, each with its number of equivalent wavevectors, its frequency, speed and lifetime, and their joint share: branch 2 at q = (1/5, 0, 0), ×6, 29 cm⁻¹, 3.6 km/s, 4.8 ps, 11.9%; branch 1 at q = (1/5, 0, 0), ×6, 28 cm⁻¹, 3.5 km/s, 4.1 ps, 9.3%; branch 1 at q = (1/5, 0, 1/3), ×12, 39 cm⁻¹, 3.3 km/s, 2.4 ps, 9.2%; branch 2 at q = (1/5, 0, 1/3), ×12, 40 cm⁻¹, 3.2 km/s, 1.9 ps, 6.7%; branch 3 at q = (1/5, 0, 0), ×6, 51 cm⁻¹, 5.9 km/s, 0.71 ps, 4.7%; branch 2 at q = (0, 0, 1/3), ×2, 27 cm⁻¹, 3.3 km/s, 4.7 ps, 3.7%; branch 1 at q = (0, 0, 1/3), ×2, 27 cm⁻¹, 3.3 km/s, 4.7 ps, 3.7%; branch 2 at q = (1/5, 1/5, 0), ×6, 47 cm⁻¹, 3.1 km/s, 2.0 ps, 2.6%. The modes nearest Γ also stand for the longer waves that the mesh misses, so their shares, and those of the lowest frequencies, depend on the mesh. The four-phonon rates are sampled at random, so the lifetime and share of a mode that is scattered mostly that way can be far off.", "It would be 22% higher without four-phonon scattering, 1% higher with one isotope of each element, and the same by relaxation times. Tunnelling between modes gives 72% of it, or 0.66 W/(m K), which is left out of the shares of the heat above. Our own correction for the longest sound waves, which phono3py's mesh samples poorly, gives 6% of the conductivity. In grains of 100 nm, whose walls scatter every phonon, it is 0.90 W/(m K), or 98% as much. That includes 0.66 W/(m K) of tunnelling, which was calculated again with the walls' scattering added to the modes' widths. Of the heat in those grains, tunnelling aside, half is carried below 51 cm⁻¹ and nine tenths below 449, and the lowest three branches carry 53%. With tunnelling, the conductivity within such a grain is 0.86 W/(m K) along a, 0.86 along b and 0.98 along c. Tunnelling isn't calculated again for the mean values without four-phonon scattering and with one isotope of each element, but is held at 0.66 W/(m K).", "By the fitted force constants, the lowest optical mode at Γ is 54 cm⁻¹, with 59% of its kinetic energy on O (30% on O3 and 27% on O1) and 35% on Dy (35% on Dy2); and the lowest mode of the waves that double the cell, at A, is 39 cm⁻¹, moving the atoms mostly perpendicular to c, with 35% of its kinetic energy on Dy (23% on Dy2 and 11% on Dy1), 29% on K (19% on K3), 26% on O (16% on O3) and 11% on Si. Under 40 cm⁻¹ the fit can be off by tens of cm⁻¹, and can hide a weak instability. A mode can be low because its atoms are heavy, so these shares needn't show which atom is held most loosely.", "At 600 K its phonons are strongly damped. Heat then also shifts their frequencies, which is left out, and can change the value by a third or more. The widths and the four-phonon share may be too high, and the conductivity too low, since the crystal has stiff bonds, with phonons up to 1060 cm⁻¹, and where such bonds swing, as in a molecular ion, this method can overstate four-phonon scattering. The 4f levels of Dy, which scatter phonons and hold heat in a real crystal, are left out.", "A separate calculation of its harmonic spectrum, by frozen waves, found no imaginary mode at its own wavevectors.", "The remaining notes are on the crystal's structure and ground state.", "Learned potentials relaxed some other structures of this formula and put them higher, and DFT didn't calculate them, so one may still be lower."]}, "run_times": {"this_property": ["Drawing of randomly displaced supercells: 6 s on 4 vCPUs (Intel Xeon).", "Our DFT code, r²SCAN single point, 22 runs: from 20 s (234 atoms, 1 k-point) to 3.0 min (390 atoms, 2 k-points) on 16 vCPUs, summing to 34 min.", "Our DFT code, r²SCAN DFPT permittivity and Born charges with their ground state (78 atoms, 18 k-points): 13 min on 16 vCPUs (Intel Xeon).", "phono3py and FourPhonon, phonon Boltzmann transport with three-phonon scattering and randomly sampled four-phonon processes, after a fit of force constants to given forces (78 atoms, 75 three-phonon q-points): 11 min on 16 vCPUs (AMD EPYC).", "Together these used 15 vCPU-hours."]}}